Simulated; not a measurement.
{"formula": "W2N", "space_group": "P6_3/mmc", "property": "dilute substitutional solute", "of": {"solute": "Ta", "on_the_site_of": "W"}, "method": {"name": "r²SCAN supercell, relaxed in a fixed cell and corrected for its strain", "program": "dft", "known_error": "In pure non-magnetic metals, plain r²SCAN missed 22 measured heats of solution by 0.13 eV on average and up to 0.5, 32 changes of volume by 0.6 Å³ and up to 3.8, with transition metals' the worst, and 18 bindings with a vacancy by 0.07 eV and up to 0.2, and all three heats at saturation were 0.3 to 0.7 eV too high; no compound was checked."}, "notes": ["One atom of Ta took the place of one of W in a supercell of 72 atoms that repeats every 9.9 Å, and the atoms were relaxed in the fixed cell.", "No site between the atoms was calculated. Each relaxation kept its starting symmetry, so a lower form with less would have been missed. Zero-point motion and the entropy of vibrations are left out.", "In a compound the vacancy that binds most strongly may be a rare one, and the commonest may bind much less, or be repelled.", "The values leave out spin–orbit coupling."], "values": {"replaces": "W", "heat_of_solution_from_its_element_eV": -0.86, "chemical_potential_of_the_replaced_atom_for_that_heat_from_its_element_eV": 0.0, "heat_of_solution_at_saturation_eV": 0.93, "change_of_volume_Å3_per_solute_atom": 1.9, "strongest_binding_with_a_neighbouring_vacancy_eV": 0.1, "that_vacancy_is_of": "W"}, "structure": {"cell": {"a": 2.85, "c": 10.33}, "sites": [["W", "4f", "1/3", "2/3", 0.6118], ["N", "2c", "1/3", "2/3", 0.25]], "relaxed_in": "r²SCAN", "starting_structure": "a calculated one from the Alexandria database"}, "ground_state": {"method": "r²SCAN", "program": "dft", "energy_above_hull_meV_per_atom": 72, "magnetic_order": "none"}, "notes_on_the_results": {"notes": ["Its heat of solution on W is −0.86 eV, counted from bcc Ta (space group Im-3m), so dissolving it gives off heat. By these energies the host can't form from its gas at 1000 K and 1 bar, so that is in the growth that needs the least of it, with a chemical potential, counted from the element at 0 K, of 0.00 eV for W, in equilibrium with elemental W. At saturation the heat on W is 0.93 eV, with chemical potentials, counted from the elements at 0 K, of −1.79 eV for Ta and 0.00 eV for W, in equilibrium with elemental W and solid Ta₃N₅ from the Materials Project. The higher that is, the less dissolves there. The other elements' sites weren't calculated, and may be cheaper. The host lies 72 meV per atom above its competing phases, which set the chemical potentials. Its own atoms' are on average that much higher, and one element's may be several times that, which would shift the heats.", "Relaxing moves the nearest atoms: 3 N by 0.02 Å outwards on average. By the cell's stress and the host's bulk modulus, each atom of Ta would swell the crystal by 1.9 Å³, or 15% of a mean atom's volume. The Ta has next to no moment.", "Its binding energy with a vacancy of W at 2.84 Å is 0.10 eV, so they attract. There the Ta moves 0.03 Å towards the empty site. With other neighbours it is 0.05 eV for W at 2.85 Å, −0.03 eV for W at 2.86 Å and −0.10 eV for N at 2.18 Å. Each is counted from the solute and the vacancy in cells of their own, with every cell corrected for its strain."]}, "run_times": {"this_property": ["Choice of a supercell: 2 s on 16 vCPUs (AMD EPYC).", "r²SCAN single point, 3 runs (6 atoms, 2,592 k-points): 10 to 12 s each on 4 vCPUs (AMD EPYC), summing to 33 s.", "r²SCAN single point, 14 runs: from 61 s (71 atoms, 3×3×3 k-mesh, spin-polarised) to 7.2 min (72 atoms, 6×6×6 k-mesh) on 16 vCPUs (AMD EPYC), summing to 44 min.", "r²SCAN relaxation in a fixed cell, 14 runs (3×3×3 k-mesh): from 40 s to 2.1 min (both of those: 71 atoms, 5 steps) on 16 vCPUs (AMD EPYC), summing to 16 min.", "Together these used 16 vCPU-hours.", "Its runs, timed or not, include those on the perfect crystal, but not any shared ones behind its elements' energies and its competing phases."]}}